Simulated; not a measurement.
{"material": "P2₁/m MoTe₂(001) on Fd-3m YPt₂(111)", "family": "joints between two conductors", "design": {"substrate": "YPt2", "film": "MoTe2 P2_1/m", "fit": 1}, "method": "One abrupt interface between two stoichiometric slabs in vacuum, at 0 K, with the film strained to the substrate. Indices are on the axes of each space group's standard setting. Each crystal was relaxed beforehand in r²SCAN+rVV10 in VASP. The learned potential PET-MAD ranked its faces and endings, and with D3 chose the arrangement, and but for magnetic metals and some other magnets set the film's thinning and inner displacements and each slab's far face, which DFT holds as they are. r²SCAN+rVV10 in our DFT code (PAW, 480 eV, dipole correction) relaxed up to 6 Å on each side of the interface, and the same atoms of each slab alone, for up to three pairs of endings. The values are those of the pair with the highest work of separation less the cost of its two cuts, which is the potential's less what the bare slabs gain in DFT.", "check_against_measurements": {"summary": "The works were compared with published values for 30 pairs. The 6 pairs of solid elements, whose values rest on estimated surface energies, were 0.27 J/m² off (root mean square), but the 24 of a metal on a carbide, nitride or boride, mostly measured as liquid drops and then raised by 28% (the median by which the solid metals' calculated surface energies exceed their liquids' measured surface tensions), were 1.3 J/m² too high on average, and their differences hardly beat predicting none (1.15 against 1.26 J/m²). The work functions of 41 faces, nearly all of elements, were 0.31 eV off, and 0.11 eV too low on average. Works between other compounds, and the distance, are unchecked. About a fifth of the library was added after this comparison: most of its magnets, ordered alloys and semimetals, every crystal of over 24 atoms, and those with Pr, Nd or a noble gas.", "properties": {"work of separation": {"bar": "missed, with an error in a change of 1.18 J/m², against a bar of 0.45 and 1.44 for predicting no change", "least_change_taken_as_resolved": "1.45 J/m²"}, "contact potential": {"bar": "missed, with an error in a change of 0.41 eV, against a bar of 0.30 and 0.82 for predicting no change", "least_change_taken_as_resolved": "0.45 eV"}}}, "warnings": ["Nothing tests how far the two crystals would react in time, or whether this interface could be grown. Other faces, endings or oxygen contents can give very different values."], "caution": "Some of these results are doubtful; see the notes after them.", "substrate": {"formula": "YPt2", "space_group": "Fd-3m", "lattice_lengths_A": [7.633, 7.633, 7.633], "face": "(111)", "cells_in_the_ending": 1, "outer_planes_before_relaxing": "Y, Pt at 0.6 Å, Y at 1.1 Å, Pt₃ at 2.8 Å", "on_the_relaxed_bare_face": "each element's outermost atom lies at a depth of 0.0 Å for Y and 0.4 Å for Pt", "bare_work_function_eV": 3.78}, "film": {"formula": "MoTe2", "space_group": "P2_1/m", "lattice_lengths_A": [6.331, 3.497, 14.167], "face": "(001)", "cells_in_the_ending": 1, "outer_planes_before_relaxing": "Te, Te at 0.6 Å, Mo₂ at 2.1 Å", "on_the_relaxed_bare_face": "each element's outermost atom lies at a depth of 0.0 Å for Te and 2.0 Å for Mo", "note": "The lattice lengths are the unstrained crystal's, and the bare levels the strained film's.", "bare_work_function_eV": 4.8}, "fit": "7 cells of MoTe₂(001) on 6 of YPt₂(111), with [120] along [1-21], in 151.4 Å² and 192 atoms; the film is strained by +1.0% and −3.3% in the plane and +2.1% along its normal", "values": {"work_of_separation_J_per_m2": 1.43, "shortest_distance_across_A": 2.56, "contact_potential_eV": 1.02}, "standard_errors": {"contact_potential_eV": 0.01}, "definitions": {"work_of_separation_J_per_m2": "The energy to part the interface into two relaxed slabs, with the film still strained.", "shortest_distance_across_A": "The shortest distance between an atom of the substrate and one of the film.", "contact_potential_eV": "The film's work function less the substrate's, on the bare faces that join.", "standard_errors": "Rough allowances for tied endings, a field in a slab, charge in r²SCAN's bands or a semimetal's gap on the k-mesh. They aren't statistical, and leave out the method's own error."}, "search": ["the learned potential PET-MAD, with D3's dispersion, relaxed 96 placings of 6 pairs of endings, and has a work of separation of 1.69 J/m² for this one", "YPt₂ ends, before relaxing and in one cell of its face, in Y, Pt at 0.6 Å, Y at 1.1 Å, Pt₃ at 2.8 Å", "MoTe₂ ends, before relaxing and in one cell of its face, in Te, Te at 0.6 Å, Mo₂ at 2.1 Å"], "other_endings": ["in the same DFT with MoTe₂ ending in another arrangement of the same planes, which ranks 0.00 J/m² behind: contact potential +1.05 eV and work of separation 1.43 J/m², with a bare work function of 4.82 eV for MoTe₂ and Te–Pt nearest across (its joined cell's furthest atom, of Te, moved 0.60 Å)", "in the same DFT with YPt₂ ending in Y, Pt₃ at 1.7 Å and MoTe₂ ending in another arrangement of the same planes, which ranks 0.28 J/m² behind: contact potential +2.17 eV and work of separation 1.17 J/m², with a bare work function of 2.66 eV for YPt₂, a bare work function of 4.82 eV for MoTe₂ and Te–Y nearest across (its joined cell's furthest atom, of Y, moved 1.59 Å; less sure, for a rearranged joined cell)", "another pair of endings ties with the first, in this ranking or in the potential's alone, so its values could have come first"], "bonding": "shortest distance across 2.56 Å (Te–Pt, the film's atom first); contacts within 1.17 times their covalent radii and 0.7 Å of both atoms' shortest: Te–Pt 4.6 per nm² at 2.56–3.14 Å, Te–Y 11.2 per nm² at 2.84–3.36 Å", "structure": {"cell_A": [[0.0, 9.348, 0.0], [-16.191, 0.0, 0.0], [0.0, 0.0, 38.4]], "symbols": "Pt Pt Pt Y Pt Y Pt Pt Pt Y Pt Y Pt Pt Pt Y Pt Y Pt Pt Pt Y Pt Y Pt Pt Pt Y Pt Y Pt Pt Pt Y Pt Y Pt Pt Pt Y Pt Y Pt Pt Pt Y Pt Y Pt Pt Pt Y Pt Y Pt Pt Pt Y Pt Y Pt Pt Pt Y Pt Y Pt Pt Pt Y Pt Y Pt Pt Pt Y Pt Y Pt Pt Pt Y Pt Y Pt Pt Pt Y Pt Y Pt Pt Pt Y Pt Y Pt Pt Pt Y Pt Y Pt Pt Pt Y Pt Y Te Te Mo Mo Te Te Te Te Mo Mo Te Te Te Te Mo Mo Te Te Te Te Mo Mo Te Te Te Te Mo Mo Te Te Te Te Mo Mo Te Te Te Te Mo Mo Te Te Te Te Mo Mo Te Te Te Te Mo Mo Te Te Te Te Mo Mo Te Te Te Te Mo Mo Te Te Te Te Mo Mo Te Te Te Te Mo Mo Te Te Te Te Mo Mo Te Te", "substrate_atoms": 108, "positions_from_the_learned_potential_A": [[-9.42, 2.33, 6.95], [-6.77, 2.33, 6.95], [-8.1, 0.03, 6.95], [-10.79, 0.0, 8.06], [-10.8, 3.11, 9.07], [-8.09, 1.56, 9.53], [-12.14, 3.9, 11.23], [-9.44, 3.9, 11.23], [-10.79, 1.56, 11.23], [-8.1, 1.56, 12.88], [-10.82, 9.34, 13.39], [-10.81, 3.11, 13.8], [-6.78, 0.78, 15.62], [-9.45, 0.78, 15.51], [-8.05, 3.13, 15.58], [-10.66, 3.06, 16.97], [-8.19, 1.53, 17.84], [-10.83, 9.27, 17.9], [-12.12, 7.0, 6.95], [-9.47, 7.0, 6.95], [-10.79, 4.71, 6.95], [-13.49, 4.68, 8.06], [-13.49, 7.79, 9.07], [-10.79, 6.23, 9.53], [-14.84, 8.57, 11.23], [-12.14, 8.57, 11.23], [-13.49, 6.23, 11.23], [-10.79, 6.23, 12.88], [-13.49, 4.69, 13.5], [-13.51, 7.79, 13.85], [-9.44, 5.44, 15.56], [-12.11, 5.4, 15.78], [-10.84, 7.73, 15.54], [-13.57, 7.67, 17.08], [-10.53, 6.3, 17.97], [-13.2, 4.38, 18.32], [-4.02, 2.33, 6.95], [-1.37, 2.33, 6.95], [-2.7, 0.03, 6.95], [-5.39, 0.0, 8.06], [-5.4, 3.11, 9.07], [-2.7, 1.56, 9.53], [-6.75, 3.9, 11.23], [-4.05, 3.9, 11.23], [-5.4, 1.56, 11.23], [-2.7, 1.56, 12.88], [-5.34, 9.34, 13.48], [-5.39, 3.11, 13.86], [-1.43, 0.73, 15.56], [-4.11, 0.82, 15.84], [-2.74, 3.11, 15.56], [-5.39, 3.12, 17.09], [-2.42, 1.79, 17.9], [-5.73, 0.05, 18.4], [-6.72, 7.0, 6.95], [-4.07, 7.0, 6.95], [-5.4, 4.71, 6.95], [-8.09, 4.68, 8.06], [-8.1, 7.79, 9.07], [-5.4, 6.23, 9.53], [-9.44, 8.57, 11.23], [-6.75, 8.57, 11.23], [-8.1, 6.23, 11.23], [-5.4, 6.23, 12.88], [-8.11, 4.66, 13.39], [-8.09, 7.79, 13.79], [-4.02, 5.52, 15.65], [-6.71, 5.47, 15.5], [-5.42, 7.81, 15.76], [-8.13, 7.77, 16.95], [-5.52, 6.05, 17.9], [-8.1, 4.76, 18.21], [-14.82, 2.33, 6.95], [-12.17, 2.33, 6.95], [-13.49, 0.03, 6.95], [-16.19, 0.0, 8.06], [-0.0, 3.11, 9.07], [-13.49, 1.56, 9.53], [-1.35, 3.9, 11.23], [-14.84, 3.9, 11.23], [-0.0, 1.56, 11.23], [-13.49, 1.56, 12.88], [-0.0, 9.34, 13.4], [-0.01, 3.11, 13.85], [-12.21, 0.76, 15.56], [-14.9, 0.83, 15.6], [-13.47, 3.08, 15.73], [-16.14, 3.17, 17.06], [-13.52, 1.33, 17.94], [-0.0, 0.06, 18.28], [-1.32, 7.0, 6.95], [-14.86, 7.0, 6.95], [-0.0, 4.71, 6.95], [-2.7, 4.68, 8.06], [-2.7, 7.79, 9.07], [-16.19, 6.23, 9.53], [-4.05, 8.57, 11.23], [-1.35, 8.57, 11.23], [-2.7, 6.23, 11.23], [0.0, 6.23, 12.88], [-2.69, 4.72, 13.43], [-2.7, 7.79, 13.88], [-14.82, 5.44, 15.8], [-1.3, 5.43, 15.65], [-16.16, 7.77, 15.58], [-2.78, 7.9, 17.13], [-0.36, 6.54, 18.03], [-2.71, 4.74, 18.2], [-1.94, 6.53, 31.45], [-14.65, 5.85, 30.91], [-1.26, 8.28, 29.49], [-0.74, 5.48, 29.29], [-3.54, 7.91, 27.88], [-0.04, 7.23, 27.32], [-1.89, 8.96, 24.33], [-0.66, 5.56, 23.85], [-2.39, 7.27, 22.37], [-14.69, 5.83, 22.04], [-0.31, 7.38, 20.65], [-15.59, 4.14, 20.09], [-15.82, 9.21, 31.45], [-12.33, 8.52, 30.91], [-15.14, 1.6, 29.49], [-14.61, 8.15, 29.29], [-1.22, 1.23, 27.88], [-13.92, 0.55, 27.32], [-15.78, 2.07, 24.27], [-14.79, 8.08, 23.77], [-0.29, 0.38, 22.24], [-12.65, 8.43, 22.23], [-14.16, 0.84, 20.53], [-13.07, 6.88, 20.07], [-4.26, 3.86, 31.45], [-0.77, 3.18, 30.91], [-3.57, 5.6, 29.49], [-3.05, 2.81, 29.29], [-5.85, 5.24, 27.88], [-2.36, 4.55, 27.32], [-4.12, 6.12, 24.24], [-3.1, 2.78, 23.82], [-5.07, 4.22, 22.41], [-0.78, 3.33, 22.26], [-2.74, 4.86, 21.17], [-1.75, 1.63, 20.38], [-8.88, 7.87, 31.45], [-5.4, 7.18, 30.91], [-8.2, 0.26, 29.49], [-7.68, 6.82, 29.29], [-10.48, 9.25, 27.88], [-6.98, 8.56, 27.32], [-8.78, 0.78, 24.31], [-7.64, 6.78, 23.7], [-9.66, 8.25, 22.45], [-5.27, 7.4, 22.25], [-7.3, 8.83, 21.05], [-6.09, 5.6, 20.41], [-6.57, 1.19, 31.45], [-3.08, 0.51, 30.91], [-5.88, 2.93, 29.49], [-5.36, 0.14, 29.29], [-8.16, 2.57, 27.88], [-4.67, 1.88, 27.32], [-6.68, 3.62, 24.41], [-5.39, 0.19, 23.94], [-7.07, 1.9, 22.42], [-3.32, 0.47, 22.22], [-5.02, 2.14, 20.65], [-3.68, 8.08, 20.16], [-11.2, 5.2, 31.45], [-7.71, 4.51, 30.91], [-10.51, 6.94, 29.49], [-9.99, 4.15, 29.29], [-12.79, 6.57, 27.88], [-9.3, 5.89, 27.32], [-11.29, 7.56, 24.42], [-10.02, 4.3, 23.93], [-11.7, 5.95, 22.32], [-7.97, 4.47, 22.12], [-9.67, 6.23, 20.56], [-8.48, 2.58, 20.21], [-13.51, 2.53, 31.45], [-10.02, 1.84, 30.91], [-12.82, 4.27, 29.49], [-12.3, 1.48, 29.29], [-15.1, 3.9, 27.88], [-11.61, 3.22, 27.32], [-13.41, 4.74, 24.11], [-12.36, 1.45, 23.74], [-14.29, 2.92, 22.23], [-9.96, 2.12, 22.36], [-11.89, 3.56, 20.95], [-10.89, 0.32, 20.69]], "relaxed_positions_A": [[-9.42, 2.33, 6.95], [-6.77, 2.33, 6.95], [-8.1, 0.03, 6.95], [-10.79, 0.0, 8.06], [-10.8, 3.11, 9.07], [-8.09, 1.56, 9.53], [-12.14, 3.9, 11.23], [-9.44, 3.9, 11.23], [-10.79, 1.56, 11.23], [-8.1, 1.56, 12.88], [-10.79, 9.33, 13.38], [-10.81, 3.12, 13.84], [-6.77, 0.79, 15.64], [-9.46, 0.79, 15.55], [-8.07, 3.14, 15.57], [-10.68, 3.12, 17.0], [-8.15, 1.63, 17.85], [-10.88, 9.31, 17.88], [-12.12, 7.0, 6.95], [-9.47, 7.0, 6.95], [-10.79, 4.71, 6.95], [-13.49, 4.68, 8.06], [-13.49, 7.79, 9.07], [-10.79, 6.23, 9.53], [-14.84, 8.57, 11.23], [-12.14, 8.57, 11.23], [-13.49, 6.23, 11.23], [-10.79, 6.23, 12.88], [-13.5, 4.67, 13.49], [-13.5, 7.79, 13.87], [-9.46, 5.45, 15.58], [-12.13, 5.41, 15.77], [-10.83, 7.74, 15.56], [-13.56, 7.62, 17.06], [-10.58, 6.24, 18.04], [-13.27, 4.33, 18.4], [-4.02, 2.33, 6.95], [-1.37, 2.33, 6.95], [-2.7, 0.03, 6.95], [-5.39, 0.0, 8.06], [-5.4, 3.11, 9.07], [-2.7, 1.56, 9.53], [-6.75, 3.9, 11.23], [-4.05, 3.9, 11.23], [-5.4, 1.56, 11.23], [-2.7, 1.56, 12.88], [-5.37, 9.33, 13.45], [-5.39, 3.11, 13.84], [-1.4, 0.74, 15.57], [-4.09, 0.81, 15.73], [-2.72, 3.12, 15.55], [-5.39, 3.15, 17.02], [-2.56, 1.71, 17.85], [-5.63, 0.18, 18.35], [-6.72, 7.0, 6.95], [-4.07, 7.0, 6.95], [-5.4, 4.71, 6.95], [-8.09, 4.68, 8.06], [-8.1, 7.79, 9.07], [-5.4, 6.23, 9.53], [-9.44, 8.57, 11.23], [-6.75, 8.57, 11.23], [-8.1, 6.23, 11.23], [-5.4, 6.23, 12.88], [-8.11, 4.68, 13.38], [-8.08, 7.79, 13.84], [-4.05, 5.5, 15.6], [-6.76, 5.5, 15.54], [-5.42, 7.82, 15.75], [-8.1, 7.81, 17.03], [-5.45, 6.07, 17.91], [-8.09, 4.75, 18.2], [-14.82, 2.33, 6.95], [-12.17, 2.33, 6.95], [-13.49, 0.03, 6.95], [-16.19, 0.0, 8.06], [-0.0, 3.11, 9.07], [-13.49, 1.56, 9.53], [-1.35, 3.9, 11.23], [-14.84, 3.9, 11.23], [0.0, 1.56, 11.23], [-13.49, 1.56, 12.88], [0.0, 9.36, 13.39], [-0.0, 3.12, 13.87], [-12.21, 0.77, 15.54], [-14.89, 0.8, 15.61], [-13.5, 3.09, 15.76], [-16.17, 3.15, 17.08], [-13.54, 1.34, 17.95], [0.02, -0.0, 18.18], [-1.32, 7.0, 6.95], [-14.86, 7.0, 6.95], [-0.0, 4.71, 6.95], [-2.7, 4.68, 8.06], [-2.7, 7.79, 9.07], [-16.19, 6.23, 9.53], [-4.05, 8.57, 11.23], [-1.35, 8.57, 11.23], [-2.7, 6.23, 11.23], [0.0, 6.23, 12.88], [-2.68, 4.71, 13.4], [-2.7, 7.8, 13.89], [-14.85, 5.42, 15.81], [-1.34, 5.45, 15.65], [-16.16, 7.76, 15.56], [-2.82, 7.88, 17.13], [-0.35, 6.5, 18.02], [-2.73, 4.71, 18.14], [-1.27, 5.91, 31.61], [-13.97, 5.23, 31.07], [-0.58, 7.65, 29.64], [-0.06, 4.86, 29.44], [-2.86, 7.29, 28.04], [0.63, 6.6, 27.48], [-1.78, 8.79, 24.38], [-0.58, 5.42, 23.71], [-2.39, 7.14, 22.41], [-14.51, 5.88, 22.03], [-0.26, 7.3, 20.64], [-15.61, 4.06, 20.26], [-15.15, 8.58, 31.61], [-11.66, 7.9, 31.07], [-14.46, 0.98, 29.64], [-13.94, 7.53, 29.44], [-0.55, 0.61, 28.04], [-13.25, -0.07, 27.48], [-15.76, 1.98, 24.33], [-14.7, 8.06, 23.74], [-0.27, 0.32, 22.27], [-12.51, 8.39, 22.26], [-14.12, 0.8, 20.6], [-12.91, 6.91, 20.03], [-3.58, 3.24, 31.61], [-0.09, 2.56, 31.07], [-2.89, 4.98, 29.64], [-2.37, 2.19, 29.44], [-5.17, 4.62, 28.04], [-1.68, 3.93, 27.48], [-4.07, 6.06, 24.34], [-3.14, 2.73, 23.96], [-5.06, 4.22, 22.5], [-0.96, 3.02, 22.3], [-2.73, 4.72, 21.15], [-1.74, 1.5, 20.26], [-8.21, 7.25, 31.61], [-4.72, 6.56, 31.07], [-7.52, -0.36, 29.64], [-7.0, 6.2, 29.44], [-9.8, 8.62, 28.04], [-6.31, 7.94, 27.48], [-8.84, 0.77, 24.5], [-7.61, 6.72, 23.75], [-9.5, 8.37, 22.55], [-5.24, 7.29, 22.31], [-7.19, 8.71, 21.01], [-6.02, 5.51, 20.4], [-5.89, 0.57, 31.61], [-2.41, -0.11, 31.07], [-5.21, 2.31, 29.64], [-4.69, -0.48, 29.44], [-7.49, 1.95, 28.04], [-3.99, 1.26, 27.48], [-6.66, 3.46, 24.48], [-5.36, 0.12, 23.95], [-7.21, 1.69, 22.53], [-3.12, 0.47, 22.29], [-4.99, 2.01, 20.9], [-3.69, 8.06, 20.27], [-10.52, 4.58, 31.61], [-7.03, 3.89, 31.07], [-9.83, 6.32, 29.64], [-9.31, 3.53, 29.44], [-12.11, 5.95, 28.04], [-8.62, 5.27, 27.48], [-11.2, 7.49, 24.44], [-9.99, 4.27, 23.95], [-11.67, 5.89, 22.35], [-7.87, 4.39, 22.19], [-9.58, 6.17, 20.64], [-8.42, 2.55, 20.27], [-12.83, 1.91, 31.61], [-9.35, 1.22, 31.07], [-12.15, 3.65, 29.64], [-11.62, 0.86, 29.44], [-14.42, 3.28, 28.04], [-10.93, 2.6, 27.48], [-13.39, 4.72, 24.17], [-12.34, 1.41, 23.76], [-14.3, 2.9, 22.32], [-9.94, 2.06, 22.41], [-11.87, 3.5, 20.99], [-10.77, 0.27, 20.7]], "largest_force_eV_per_A": 0.047}, "notes_on_the_results": {"warnings": ["MoTe₂ has few states at its Fermi level, which its faces, strain or doping can therefore move, and it's calculated without spin–orbit coupling."]}, "run_times": ["structure search with the learned potential PET-MAD and D3 (192 atoms): 855 s on 16 vCPUs (AMD EPYC).", "r²SCAN+rVV10 relaxation of a slab in our DFT code, 7 runs (84 to 192 atoms): 229 to 2,563 s each on 16 vCPUs (AMD EPYC, Intel Xeon).", "r²SCAN+rVV10 single point of a slab in our DFT code, 3 runs (192 atoms): 437 to 1,105 s each on 60 vCPUs (AMD EPYC, Intel Xeon).", "r²SCAN+rVV10 single point of a slab in our DFT code, 4 runs (84 to 108 atoms): 66 to 369 s each on 16 vCPUs (AMD EPYC)."]}